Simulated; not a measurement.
{"formula": "MnGaTaO6", "space_group": "P4_2nm", "property": "Bader charges", "method": {"name": "r²SCAN+U (U = 1.7 eV on Mn), with Bader's analysis of the density", "program": "our DFT code", "known_error": "In our tests on over 100 crystals, our DFT code's and VASP's mean charges of an element differed by 0.01 e in the median, and by about 0.3 e at most, in perchlorates, where our DFT code's match a calculation with all the electrons."}, "notes": ["A Bader charge is not an oxidation state: in a salt it's usually smaller, and in an alloy it also counts how the atoms share the space.", "Our own script averages the atoms' charges, and gives any maximum of the density on a bond between two like atoms of a non-metal or metalloid to those atoms.", "The values leave out spin–orbit coupling.", "The remaining notes are on the crystal's structure and ground state.", "In our tests on oxides, the gap in r²SCAN with a U missed measured ones by 0.5 eV on average, and was about as often too wide as too narrow.", "r²SCAN+U can choose the wrong magnetic order, or give one to a crystal that really has none."], "values": {"mean_charges_e": {"Mn": 2.07, "Ga": 2.05, "Ta": 3.06, "O": -1.2}, "mean_basin_volumes_Å3": {"Mn": 6.7, "Ga": 6.9, "Ta": 8.9, "O": 11.7}}, "structure": {"cell": {"a": 4.565, "c": 8.905}, "sites": [["Mn", "2a", 0, 0, 0], ["Ga", "2a", 0, 0, 0.3319], ["Ta", "2a", 0, 0, 0.6653], ["O", "4c", 0.1912, 0.1912, 0.1617], ["O", "4c", 0.1933, 0.1933, 0.8374], ["O", "4c", 0.2044, 0.2044, 0.5012]], "relaxed_in": "r²SCAN+U (U = 1.7 eV on Mn)", "starting_structure": "a calculated one from the Alexandria database"}, "ground_state": {"method": "r²SCAN+U", "program": "our DFT code", "energy_above_hull_meV_per_atom": 26, "magnetic_order": "antiferromagnetic"}, "run_times": {"this_property": ["Our DFT code, r²SCAN+U single point with Bader charges (36 atoms, 128 k-points, spin-polarised): 47 s on 16 vCPUs (AMD EPYC)."]}}